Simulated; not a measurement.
{"film": "amorphous InGaZnO₄ (cooled at 270 K/ps)", "defect": "one added H", "series": "Added H atoms in amorphous InGaZnO₄ (cooled at 270 K/ps), from site to site", "method": "Plane-wave PAW DFT in our DFT code, at the one k-point (¼, ¼, ¼) and at the film's own fixed lattice. r²SCAN found the structures, with the middle of a smooth cutoff at 330 eV in the searches and then at 540 eV. HSE06, DD-PBE0 and HISS are single points at those structures, at 510 eV. DD-PBE0 has 1/ε∞ = 0.279 of exact exchange, by the film's calculated ε∞, and HISS is a double range-separated hybrid. An even number of electrons was relaxed without spin, and then tested for a lower magnetic state in r²SCAN, but in the hybrids only at saddles with a narrow gap. \"HSE06, relaxed\" is no single point, but has each structure converged again in HSE06. At each charge DFT relaxed starting structures about the site, and for a full shell that stayed there a learned potential proposed more. The lowest form at the site was taken, which needn't be the lowest in the cell. Where hops were searched, it then settled, step by step, into any lower minimum that it reaches with its electrons kept, either over less than 0.2 eV or, if that minimum is no hop away, by a way no higher than its lowest hop. Values are for the settled form unless they say otherwise. H was searched throughout one sphere, of radius 3.5 Å about an O, so its forms lie at different places. At +1 it's a hydroxyl. At −1 it was searched as H⁻ on metal, and separately as a hydroxyl beside two electrons that metals trap within 4.2 Å of the H, and a level takes the lower of those in each method unless it says otherwise. That second search mostly began by drawing two metals together as the O between them made way. It had no learned potential, hops or settling, so how fast its form arises is unknown, and charge 0 wasn't started from it. A formation energy has the Fermi level at the conduction edge, counts O from ½O₂ and H from ½H₂ at rest, and has Kumagai and Oba's correction for a charge's images. A level (q/q′) is the Fermi level at which those charges tie. Levels are counted from the same method's conduction edge in the perfect cell, with its atoms at rest, so a negative one is in the gap and a positive one in the band. That edge is at Γ, from a 2×2×2 mesh. Electrons that spread over more than a quarter of the atoms are the band's, and give no value. Atoms' shares and charges, lengths and harmonic wavenumbers are r²SCAN's. A free energy adds the ideal gas and three modes for each atom that comes or goes, and no other change in the film's vibrations or edges. To see whether the glass itself had relaxed, each full shell's form was undone, with any missing O put back in the best of up to 25 holes. A form one hop away wasn't, and may include such a gain. It's the end of one of the lowest few hops, and others may end lower. In, Ga and Zn count as bonded to O within 2.65, 2.35 and 2.5 Å, and to H within 2.45, 2.2 and 2.25. A bond to O is broken or made if it passes that by 0.15 Å on both sides. Coordinates are in Å from the O, the vacant site, the H or the middle of two H.", "film's_making": "The film is modelled by 8 cubic, periodic and stoichiometric cells of 168 atoms, with no surface and no hydrogen of their own. A learned potential cooled each from a melt, at 270 K/ps from 1,900 to 700 K, at no pressure. r²SCAN relaxed the cells to zero pressure, though a cube keeps a shear stress of about 1 GPa, and aged them: it put a vacancy (neutral, and +2) or a proton at each O, or a hydride beside each metal atom, relaxed, undid that and relaxed again, and kept any form that was over 0.04 eV lower with no O–O or metal–metal bond. A wider search can still find lower ones. A sputtered or ALD film isn't made so, and its structure may differ.", "known_errors": "At 34 sites r²SCAN's search was repeated with twice the effort and another seed. Of their 60 forms, 49 kept their energy within 0.05 eV. Seven came out lower, by up to 0.4 eV (about 30% of r²SCAN's gap), and four higher, by up to 0.75. Forms in five compositions were relaxed again in cells eight times as large, in r²SCAN at the lower cutoff and with no new search. Some bare vacancies then gave their electrons to the band, and fell by 0.4 to 1.5 eV (30% of r²SCAN's gap or more), so the small cell can hold forms that a film wouldn't. They were all three neutral ones whose filled level lay within 0.3 eV of the conduction edge, three of 13 from there to 0.7, and seven of nine at +1 within 0.6, but none of 13 deeper forms. With electrons kept at the defect, 39 levels moved by 0.05 eV (root mean square; 4% of that gap), and 81 formation energies by 0.06, but 20 others, in which more than five atoms move over 0.5 Å, by 0.18 (15%). At the same structures, 16 r²SCAN levels differed in VASP by 0.04 eV, and 40 formation energies by 0.07 (root mean squares; 3 and 5% of the gap). From each method's conduction edge, 29 levels lay on average 0.57 eV higher in r²SCAN than in the RPA with G₀W₀'s edge, and 0.40 higher in HSE06 (19 and 14% of G₀W₀'s gap). DD-PBE0's and HISS's differed from the RPA's by 2 and 5% of it (root mean squares), though their gaps are 17% wider. Those tests were made before the hydroxyl was searched at −1. With about twice the starts its energy stayed within 0.05 eV at 17 of 24 sites, fell at six, by up to 0.3 eV (about 25% of r²SCAN's gap), and rose at one, by 0.4. A site then also starts from the whole cell's other minima, which lowered about one in eight, by a median of 0.3 eV and up to 1.2. Others may be missed by as much. In cells eight times as large, 20 forms with two electrons trapped beside one H were relaxed again too. Five of the nine whose filled level lay over r²SCAN's conduction edge or within 0.3 eV of it gave them to the band, but none of 11 deeper ones. With their electrons kept, their levels moved by 0.05 eV (root mean square; 3% of r²SCAN's gap). With the hydroxyl, 13 r²SCAN levels differed in VASP by 0.02 eV (2% of the gap), and 11 lay on average 0.57 eV over the RPA's, HSE06's 0.36 over, DD-PBE0's 0.04 under and HISS's 0.06 over (19, 12, 1 and 2% of G₀W₀'s gap). The correction for images puts its whole charge at the H, which by a model of two point charges lowers its level by about 0.02 eV.", "lab_check": "We found no measured thermodynamic level or formation energy of this defect in an amorphous film, so those and their trends with composition are unchecked. r²SCAN and HSE06 make H a shallow donor in crystalline ZnO, In₂O₃ and β-Ga₂O₃, as H or muonium is observed to be, while DD-PBE0 and HISS put its (+1/−1) level 0.3 eV under β-Ga₂O₃'s conduction edge. In dense amorphous InGaZnO₄ each method makes the lowest H⁺ stabler than the lowest H⁻ up to the conduction edge, in all eight cells, and in HSE06 no neutral atom was stable at any of 58 sites, as measured carriers and muons imply. A hydroxyl beside two trapped electrons, which was searched after that check, is stabler than the cell's lowest H⁺ at the edge in one of them in DD-PBE0 and HISS, and in none in r²SCAN or HSE06. With no bar set, H⁻'s filled level there (at the 50 or so sites where it stood out from the valence band) was on average 27% shallower in HSE06 than a measured state that grows with H but may be OH's, and 3 to 6% deeper in HISS and DD-PBE0. Five of hydrogen's harmonic wavenumbers in crystalline ZnO and In₂O₃ were 5.3% from measured ones in r²SCAN (root mean square, with the stretches' anharmonicity taken out), which just misses our bar of 5%. HSE06's gap of amorphous InGaZnO₄ is 21% under measured ones, and DD-PBE0's and HISS's are 8 to 9% over.", "cell": {"atoms": "In24 Ga24 Zn24 O96", "side_Å": 13.01, "film's_density_g/cm³": 5.75}, "site": "cell 3, site 121, an O that was chosen at random, apart from its cell's others", "cell's_gap_eV": {"r²SCAN": 1.24, "HSE06": 2.32, "DD-PBE0": 3.29, "HISS": 3.19, "HSE06, relaxed": 2.4}, "calculated_static_permittivity_in_the_correction": 12.3, "charges": [{"charge": "+1", "starting_structures": "56, of which 11 went to another place or bonding", "hydrogen_is": "a hydroxyl", "hydrogen": [{"nearest_O_Å": 0.982, "next_O_Å": 1.96, "between_those_O_Å": 2.91, "nearest_O's_metals": "Ga at 1.91 Å (4 O), In at 2.11 Å (6 O)", "Bader_charge_e": 0.64}], "from_the_chosen_site_Å": 3.19, "film's_change": {"furthest_move": "Zn by 3.55 Å", "move_over_0.5_Å": "1 Zn and 3 O", "bonds_broken": "3 Zn–O", "bonds_made": "3 Zn–O"}, "atoms_within_3.5_Å_xyz": "H 0.00 0.00 0.00; O 0.07 -0.06 -0.98; O 0.14 0.70 1.83; Ga -1.41 -0.69 -2.00; O 1.64 -1.48 1.44; In 2.03 0.21 -1.69; Zn 1.50 2.09 1.41; O 2.75 1.22 0.13; O -2.85 -1.00 -0.99; Ga 0.83 -0.64 3.06; O 2.49 -1.99 -1.31; In -1.26 1.97 2.58", "H's_wavenumbers_cm⁻¹": [3418, 1103, 596], "formation_energy_eV": {"r²SCAN": -1.14, "HSE06": -0.95, "DD-PBE0": -0.54, "HISS": -0.6, "HSE06, relaxed": -0.92}, "of_which_the_images'_correction_in_r²SCAN_eV": 0.1, "to_add_for_a_free_energy_eV": {"for its H, against 0.05 bar of H₂": {"100 °C": 0.43}}}, {"charge": "0", "searched_without": "any start from the hydroxyl beside trapped electrons, which with one electron may be a form too, and the lowest", "starting_structures": "2, of which 1 trapped their charge elsewhere in the film and 1 gave electrons to the conduction band", "no_form": "r²SCAN found none here, and the hybrids weren't tried."}, {"charge": "−1", "searched_as": "H⁻ on metal", "starting_structures": "45, of which 5 went to another place or bonding and 11 gave electrons to the conduction band", "hydrogen_is": "H on metal", "hydrogen": [{"nearest_O_Å": 2.662, "its_metals": "Zn at 1.71 Å (3 O), In at 1.80 Å (5 O)", "Bader_charge_e": -0.42}], "from_the_chosen_site_Å": 1.62, "film's_change": {"furthest_move": "O by 1.81 Å", "move_over_0.5_Å": "3 O and 1 Zn", "bonds_broken": "1 Ga–O and 2 Zn–O", "bonds_made": "1 In–O, 2 Ga–O and 2 Zn–O"}, "atoms_within_3.5_Å_xyz": "H 0.00 0.00 0.00; Zn -1.10 1.30 -0.12; In 0.72 -1.62 0.29; O -1.43 -2.19 0.50; O -0.67 2.12 1.53; O -0.32 2.07 -1.72; O 2.14 0.01 -1.85; Zn -1.81 -1.07 2.05; O 2.75 -0.40 1.01; O -0.14 -0.47 2.94; Ga 0.37 1.32 2.88; O 0.40 -2.67 -1.75; O -2.82 1.02 -1.23; In 0.77 -1.00 -3.18; Ga -1.73 1.37 -2.71", "H's_wavenumbers_cm⁻¹": [1787, 642, 505], "highest_filled_Kohn–Sham_level_with_over_8%_on_H,_where_near_or_over_the_valence_edge_eV": {"HSE06, relaxed": -2.57}, "formation_energy_eV": {"r²SCAN": 1.0, "HSE06": 0.87, "DD-PBE0": 0.45, "HISS": 0.58, "HSE06, relaxed": 0.8}, "of_which_the_images'_correction_in_r²SCAN_eV": 0.11, "to_add_for_a_free_energy_eV": {"for its H, against 0.05 bar of H₂": {"100 °C": 0.29}}}, {"charge": "−1", "searched_as": "a hydroxyl beside two trapped electrons", "starting_structures": "99, of which 22 went to another place or bonding, 36 gave electrons to the conduction band and 4 trapped their charge elsewhere in the film", "hydrogen_is": "a hydroxyl", "hydrogen": [{"nearest_O_Å": 0.991, "next_O_Å": 1.74, "between_those_O_Å": 2.73, "nearest_O's_metals": "Zn at 2.07 Å (4 O), In at 2.17 Å (6 O), In at 2.29 Å (6 O)", "Bader_charge_e": 0.62}], "trapped_electrons": {"of_the_highest_filled_level": "In with 4 O has 21% (and gains 0.65 e), In with 4 O has 15% (and gains 0.45 e)", "closest_of_those_metals": "In–In at 2.76 Å, against 3.43 in the perfect film"}, "from_the_chosen_site_Å": 3.39, "film's_change": {"furthest_move": "O by 1.46 Å", "move_over_0.5_Å": "3 O and 2 In", "bonds_broken": "3 In–O and 1 Ga–O", "bonds_made": "1 In–O"}, "atoms_within_3.5_Å_xyz": "H 0.00 0.00 0.00; O 0.36 0.89 0.25; O -0.68 -1.52 -0.50; In -2.44 -0.53 0.16; In 2.53 0.15 0.26; O 1.72 -1.41 1.27; In 0.51 2.48 -1.21; Zn 0.61 1.82 2.09; O -1.57 -1.45 2.10; In 0.04 -2.74 1.22; O 0.06 1.11 -2.89; O 2.48 -0.68 -1.77; In -2.15 0.81 -2.25; Ga 1.18 -0.40 -3.08; O 2.57 2.18 -0.64; Ga -0.87 -2.93 -1.70", "H's_wavenumbers_cm⁻¹": [3171, 1037, 914], "trapped_electrons'_Kohn–Sham_level_eV": {"r²SCAN": -0.49, "HSE06": -1.12, "DD-PBE0": -2.0, "HISS": -1.66, "HSE06, relaxed": -1.18}, "formation_energy_eV": {"r²SCAN": 0.4, "HSE06": 0.15, "DD-PBE0": -0.26, "HISS": -0.1, "HSE06, relaxed": 0.11}, "of_which_the_images'_correction_in_r²SCAN_eV": 0.11, "to_add_for_a_free_energy_eV": {"for its H, against 0.05 bar of H₂": {"100 °C": 0.44}}, "relaxed_at_+1,_in_r²SCAN_at_the_lower_cutoff": {"over_the_form_given_at_+1_eV": 0.36, "film's_furthest_atom_from_its_first_place_Å": 1.63}}], "level_(+1/−1)_from_the_conduction_edge_eV": {"r²SCAN": 0.77, "HSE06": 0.55, "DD-PBE0": 0.14, "HISS": 0.25, "HSE06, relaxed": 0.51}, "that_level_with_each_form_at_−1_eV": {"searched as H⁻ on metal": {"r²SCAN": 1.07, "HSE06": 0.91, "DD-PBE0": 0.5, "HISS": 0.59, "HSE06, relaxed": 0.86}, "searched as a hydroxyl beside two trapped electrons": {"r²SCAN": 0.77, "HSE06": 0.55, "DD-PBE0": 0.14, "HISS": 0.25, "HSE06, relaxed": 0.51}}, "stable_charge_at_the_conduction_edge,_before_any_hop": {"r²SCAN": "+1", "HSE06": "+1", "DD-PBE0": "+1", "HISS": "+1", "HSE06, relaxed": "+1"}, "those_methods_agree_on_it": true, "notes": ["At charge +1, the film doesn't go back once the defect is undone, but in r²SCAN stays 0.31 eV over where it began.", "In the first form at −1, the film doesn't go back once the defect is undone, but in r²SCAN stays 0.27 eV over where it began."], "note_on_the_runs": "A run of rough relaxations has up to four, with the time of all and the steps of the longest.", "run_times": ["rough r²SCAN relaxations of a search, in our DFT code, 32 runs (168 to 169 atoms): 48 to 454 s each on 8 vCPUs (AMD EPYC).", "relaxations with a learned potential, and not DFT, 2 runs (169 atoms): 4 to 5 s each on one shared H100.", "rough r²SCAN relaxations of a search, in our DFT code, 30 runs (168 to 169 atoms): 69 to 3,655 s each on 4 vCPUs (AMD EPYC, Intel Xeon).", "r²SCAN relaxation and single point, in our DFT code, 6 runs (168 to 169 atoms): 187 to 587 s each on 8 vCPUs (AMD EPYC, Intel Xeon).", "single points in HSE06, DD-PBE0, HISS, with the search for lower states, in our DFT code, 2 runs (169 atoms): 41 to 43 s each on one H100.", "HSE06 relaxation and single point, in our DFT code, 2 runs (169 atoms): 28 to 29 s each on one H100.", "r²SCAN force constants by finite differences, in our DFT code, 3 runs (169 atoms): 180 to 825 s each on 8 vCPUs (AMD EPYC, Intel Xeon).", "single points in HSE06, DD-PBE0, HISS, with the search for lower states, in our DFT code, 2 runs (168 to 169 atoms): 41 to 45 s each on one H200.", "HSE06 relaxation and single point, in our DFT code, 2 runs (168 to 169 atoms): 22 to 30 s each on one H200.", "the molecule H₂ in each method, in our DFT code (2 atoms): 52 s on one H200.", "single points in r²SCAN, HSE06, DD-PBE0, HISS, with the search for lower states, in our DFT code (168 atoms): 120 s on one H200.", "single points in HSE06, with the search for lower states, in our DFT code (168 atoms): 39 s on one H200."]}